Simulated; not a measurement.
{"formula": "Rb3Bi(AsO4)2", "space_group": "P-3m1", "property": "refractive index and optical absorption", "method": {"name": "r²SCAN by independent particles, moved to HSE06's gap, without excitons, local fields, phonons or spin–orbit coupling", "program": "dft", "known_error": "In our tests on 54 crystals with direct gaps over 1.2 eV, it missed the refractive index measured below the gap by 3% on average, while Abbe numbers were about a quarter too high, and absorption near the edge was often only half the measured."}, "notes": ["If p, d or f levels of Bi form a band edge, spin–orbit coupling mixes them, which can brighten a weak or forbidden transition, though not one that parity forbids, and can shrink the spread between polarisations.", "The onsets share the error of HSE06's gap. In our tests on 56 compounds of Tl, Pb or Bi, HSE06 without spin–orbit coupling missed the measured gap by 0.5 eV on average, and was usually too wide.", "The remaining notes are on the crystal's structure and ground state.", "With spin–orbit coupling a gap in r²SCAN is usually too narrow, so it needn't be nearer the real one than the gap without."], "caution": "Some of these results are doubtful; see the notes after them.", "structure": {"cell": {"a": 6.001, "c": 7.969}, "sites": [["Rb", "1a", 0, 0, 0], ["Rb", "2d", "1/3", "2/3", 0.2948], ["Bi", "1b", 0, 0, 0.5], ["As", "2d", "1/3", "2/3", 0.7523], ["O", "2d", "1/3", "2/3", 0.9591], ["O", "6i", 0.1798, 0.8202, 0.6744]], "relaxed_in": "r²SCAN", "starting_structure": "a calculated one from the Alexandria database"}, "values": {"refractive_index_at_long_wavelengths": 1.78, "electronic_permittivity": 3.18, "refractive_index_at_589_nm": 1.82, "refractive_index_at_589_nm_by_polarisation": {"across c": 1.81, "along c": 1.83}, "birefringence_at_long_wavelengths": 0.02, "birefringence_at_589_nm": 0.021, "abbe_number": 32, "onset_of_direct_absorption_at_1_per_μm_eV": 5.12, "onset_above_band_gap_eV": 1.08, "onset_of_direct_absorption_at_10_per_μm_eV": 5.26, "direct_absorption_at_589_nm_per_μm": 0, "efficiency_of_an_ideal_solar_cell_0.5_μm_thick_by_direct_absorption_percent": 0.0}, "ground_state": {"method": "r²SCAN", "program": "dft", "energy_above_hull_meV_per_atom": 18, "magnetic_order": "none"}, "notes_on_the_results": {"notes": ["Every transition is moved up by 1.03 eV, which makes the least direct gap 4.54 eV, as in HSE06. The band gap in HSE06 is 4.04 eV, and without phonons nothing is absorbed between the two.", "The transition across r²SCAN's least direct gap, at A, is forbidden or nearly so: its Kane energy 2|p|²/m is under 0.01 eV. The first transition at that point whose mean Kane energy is 1 eV or more lies 0.78 eV higher.", "Direct absorption that is under 1 per μm, but can still matter in a thick piece, begins at the least direct gap of 4.54 eV.", "Some polarisation reaches 1 per μm at 5.03 eV, and at 5.20 eV all of them do, a spread of 0.16 eV. By axis, it is first reached at 5.20 eV across c and 5.03 eV along c.", "Up to 12 eV, the mean ε₂, smoothed by 0.1 eV, has peaks of 4.2 at 6.9 eV, 2.8 at 9.7 eV and 2.9 at 10.8 eV.", "Spin–orbit coupling, which is left out, narrows the least direct gap by 0.51 eV, and may move the onsets by as much.", "The remaining notes are on the crystal's structure and ground state.", "Without spin–orbit coupling, a wide gap in r²SCAN of an oxide of Bi is typically within about 10% of the measured edge of absorption."]}, "run_times": {"this_property": ["HSE06 single point with band energies (14 atoms, 18 k-points, bands at 2 k-points): 14 s on 16 vCPUs (Intel Xeon).", "r²SCAN single point with independent-particle optics (14 atoms, 100 k-points, 110 bands, k·p interpolation between the k-points): 44 s on 4 vCPUs (Intel Xeon).", "r²SCAN single point with independent-particle optics (14 atoms, 100 k-points, 1 k-point for the optics, 28 empty bands): 18 s on 4 vCPUs (Intel Xeon).", "Together these used 7.9 vCPU-minutes."]}}